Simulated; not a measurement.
{"formula": "MnFeAs", "space_group": "P4/nmm", "property": "orbital make-up of the electronic states", "method": {"name": "r²SCAN, with Löwdin's projections of the states", "program": "our DFT code", "known_error": "In our tests on 61 crystals, our DFT code and VASP agreed within 0.05 eV on a centre and 1 point on a share nine times in ten, but another choice of orbitals often changes a share by 10 to 60% of itself, and typically moves a centre by 0.1 eV, or by 0.3 for an early metal's d and 0.7 for a metal's p."}, "notes": ["Our DFT code projects the states on free atoms' orbitals, made orthogonal by Löwdin's method, and our own script averages over energy, so counts and shares are approximate.", "A shell's centre is the mean energy of the middle 80% of its filled states, over all its element's atoms, and its marks are the means around their 10% and 90% points. Its count includes its share of the bonds, so a formally empty shell has one too.", "Energies are from the Fermi level, and states are counted down to −12 eV, or −17 for As 4s and As 4p. A shell may have gaps between its marks, so its centre is a mean and needn't be a level. Weight in a distant band can pull a mark far out, and the centre too.", "Densities of states are of both spins, and are converged to about 5%, except beside narrow peaks and in dips. Those at the Fermi level are averaged over about 0.1 eV, so beside a steep edge they take in its tail.", "The rest of the states lies in shells that aren't named, such as most elements' outer s, or in no orbital, as between the atoms. Most metals' empty p shells aren't projected on, so their neighbours' counts and shares take in part of that weight.", "The remaining notes are on the crystal's structure and ground state.", "r²SCAN puts the magnetic metals Cr, Fe and Co too low in energy beside many of their compounds, so one that has been made can seem unstable, most of all where that element is among its competing phases.", "A non-collinear magnetic order, of which none was calculated, may be lower.", "In square sheets of Fe in tetrahedra, r²SCAN gives moments that are too large, and often a gap. Real crystals with such sheets are mostly metals, with smaller moments or, as in FeSe and LiFeAs, no magnetic order.", "r²SCAN can give a metal moments that are too large, or that the real one lacks, and can choose the wrong order.", "r²SCAN's large moments on Mn made several metals' volumes over 5% too large in our tests."], "caution": "The crystal's structure or ground state is in some doubt; see the notes after the results.", "structure": {"origin_choice": 2, "cell": {"a": 3.693, "c": 6.436}, "sites": [["Mn", "2c", 0.25, 0.25, 0.3436], ["Fe", "2a", 0.75, 0.25, 0], ["As", "2c", 0.25, 0.25, 0.7325]], "relaxed_in": "r²SCAN", "starting_structure": "a calculated one from the Materials Project"}, "values": {"filled_shells": {"Mn 3d": {"electrons_per_atom": 5.6, "centre_eV": -3.52, "lower_mark_eV": -5.3, "upper_mark_eV": -1.5}, "Fe 3d": {"electrons_per_atom": 6.8, "centre_eV": -3.07, "lower_mark_eV": -5.2, "upper_mark_eV": -1.1}, "As 4s": {"electrons_per_atom": 1.7, "centre_eV": -12.55, "lower_mark_eV": -13.4, "upper_mark_eV": -7.8}, "As 4p": {"electrons_per_atom": 4.2, "centre_eV": -4.76, "lower_mark_eV": -7.0, "upper_mark_eV": -1.5}}, "states_at_the_fermi_level_per_eV_per_atom": 0.34, "mean_states_per_eV_per_atom_in_ranges_from_the_fermi_level": {"−1.5 to 0 eV": 0.5, "−0.3 to 0 eV": 0.25, "0 to 0.3 eV": 0.45, "0 to 1.5 eV": 0.89}, "shares_at_the_fermi_level_percent": {"Fe 3d": 53, "Mn 3d": 29, "As 4p": 10, "the rest": 7}, "states_at_the_fermi_level_per_eV_per_atom_of_its_element": {"Mn 3d": 0.29, "Fe 3d": 0.54, "As 4s": 0.005, "As 4p": 0.1}}, "ground_state": {"method": "r²SCAN", "program": "our DFT code", "energy_above_hull_meV_per_atom": 4, "magnetic_order": "ferrimagnetic", "kind_of_order_is_decided_in_this_method": false}, "notes_on_the_results": {"notes": ["Within 1.5 eV of the Fermi level the density of states, per eV and atom and averaged over about 0.1 eV, is highest (1.50) at +1.05 eV. Within 1.5 eV of the Fermi level it is lowest (0.22) at −0.25 eV.", "The remaining notes are on the crystal's structure and ground state.", "The magnetic order is undecided, since the lowest states are too close to rank with confidence.", "In its magnetic order, a distortion shifts atoms by up to 0.02 Å, which is averaged out in the structure that is given."]}, "run_times": {"this_property": ["Our DFT code, r²SCAN single point with density of states (6 atoms, 600 k-points, 3,240-point k-mesh for the density of states, spin-polarised): 37 s on 16 vCPUs (Intel Xeon)."]}}